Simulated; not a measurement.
{"material": "amorphous Hf₆₁Ta₃₁Ba₈ oxide", "nominal_atomic_percent": {"Ba": 2.6, "Hf": 19.84, "O": 67.48, "Ta": 10.08}, "how_its_cells_were_made": "The learned potential PET-MAD-S 1.6 cooled 6 melts of about 100 atoms (starting temperature 4400 to 4500 K) at 97 to 99 K/ps, with its pressure corrected to DFT's, to 45% of their starting temperature, and then to 300 K in a few ps. VASP, in r²SCAN+rVV10 without spin, then relaxed each glass's atoms and volume at 0 K. Springs kept the hot anions from pairing. So fast a quench leaves more disorder than a real glass has, and the composition may really crystallise or unmix.", "cells": 6, "density": {"method": "The volume that VASP's r²SCAN+rVV10 gave after the learned potential's quench.", "known_error": "It was 4% from the measured density (root mean square) in 45 oxide glasses and dense films.", "g_per_cm3": 8.64}, "thermal_conductivity": {"method": "Calculated by the harmonic theory of Allen and Feldman, in r²SCAN+rVV10 without spin, by our plane-wave PAW DFT code. That relaxed each cell's atoms again at its volume, to 0.003 eV/Å, and found its force constants by perturbation theory, at 500 eV and Γ. They were interpolated to 4×4×4 wavevectors, with the long-ranged forces of the Born charges. A mode's diffusivity sums its couplings to the others by the heat flux, and we gave that sum's delta function a Gaussian's standard deviation of 1.1 meV, which is four spacings of the lower half of the modes. The modes have Bose–Einstein statistics, and the structure is frozen at every temperature. Anharmonicity, the long free paths of sound waves, any electrons' heat and a film's interfaces are left out.", "known_error": "It usually reads low, and it failed its check on films. For about 55 bulk oxide glasses at room temperature, it gave a median 0.8 of the measured value, and 0.65 to 1.1 for eight in ten. About a quarter of those were measured as diffusivities, which we multiplied by our own heat capacities. For 19 oxide and nitride films the median was 0.8 too, but that range was 0.5 to 1.6, and it predicted the changes between one laboratory's films no better than assuming none. In–Zn and In–Ga–Zn oxides read 0.45 to 0.75, and no oxide of Hf or Zr could be checked. Other temperatures are nearly unchecked, and the cold values can be much lower still, as Si₃N₄'s was at 100 K.", "numerical_tests": "In tests on three to fourteen oxide cells each, other k-points, a higher cutoff or HSE06 moved the value at 300 K by under 2%. Twice the atoms moved Al₂O₃'s by 2%, and SiO₂'s by −1 ± 8%. VASP's force constants, with our own sum, agreed within 3% in two cells.", "cautions": ["Some of these results are doubtful; see the notes after them."], "at_300_k_w_per_m_k": 0.735, "its_standard_error_over_the_cells": 0.01, "by_cell_at_300_k_w_per_m_k": {"1": 0.716, "2": 0.772, "3": 0.718, "4": 0.709, "5": 0.731, "6": 0.766}, "thermal_diffusivity_at_300_k_mm2_per_s": 0.308, "by_temperature_w_per_m_k": {"100 K": 0.367, "150 K": 0.499, "200 K": 0.602, "250 K": 0.679, "300 K": 0.735, "400 K": 0.807, "500 K": 0.848, "600 K": 0.873}, "notes_on_the_results": {"cautions": ["In cell 5, some interpolated modes away from Γ are imaginary, and are left out."]}}, "minimum_thermal_conductivity": {"method": "Cahill and Pohl's formula, for comparison, with the speeds of sound from Voigt's averages of VASP's r²SCAN+rVV10 elastic constants. For those a learned potential proposed how the ions follow a strain.", "known_error": "For about 75 oxides and nitrides, the value at 300 K was a median 1.0 times the measured one, and 0.7 to 1.6 for eight in ten. Such cells' Young's moduli average about a fifth under the measured ones, so the speeds are probably a tenth low.", "longitudinal_and_transverse_speeds_km_per_s": [4.48, 2.37], "at_300_k_w_per_m_k": 0.85, "at_high_temperature_w_per_m_k": 0.93}, "thermodynamics": {"method": "Our harmonic sums over the same r²SCAN+rVV10 modes of our DFT code, at constant volume.", "known_error": "They weren't checked against measurements. They leave out anharmonicity, expansion, the glass transition and the configurational entropy.", "heat_capacity_j_per_g_k": {"100 K": 0.121, "150 K": 0.176, "200 K": 0.219, "250 K": 0.252, "300 K": 0.276, "400 K": 0.308, "500 K": 0.326, "600 K": 0.337}, "vibrational_entropy_at_300_k_j_per_k_and_mole_of_atoms": 20.7, "zero_point_energy_mev_per_atom": 68.2}, "vibrations": {"method": "Our sums over the same harmonic r²SCAN+rVV10 modes and Allen–Feldman diffusivities of our DFT code, with the cells pooled. A participation ratio is 1 where all atoms share a mode's energy equally.", "known_error": "They weren't checked against measurements. In four cells of various glasses, VASP's wavenumbers agreed within about 5 cm⁻¹ (root mean square). So small a cell describes the lowest band poorly, and overstates a localised mode's participation ratio.", "columns": ["per cent of the modes", "their mean diffusivity in mm²/s", "per cent of the conductivity at 300 K", "their mean participation ratio at Γ", "per cent of the infrared intensity at Γ, by the Born charges of every cell"], "by_wavenumber_per_cm": {"0 to 50": [2.3, 0.674, 6.6, 0.17, 0.1], "50 to 100": [9.1, 0.418, 16.2, 0.22, 0.7], "100 to 150": [10.4, 0.348, 15.1, 0.27, 1.6], "150 to 200": [9.0, 0.284, 10.4, 0.32, 2.7], "200 to 250": [8.0, 0.227, 7.1, 0.35, 4.6], "250 to 300": [6.7, 0.252, 6.3, 0.32, 9.5], "300 to 350": [6.2, 0.27, 5.9, 0.31, 12.6], "350 to 400": [6.2, 0.282, 5.9, 0.3, 12.4], "400 to 450": [6.5, 0.273, 5.5, 0.31, 11.7], "450 to 500": [6.2, 0.283, 5.0, 0.28, 11.0], "500 to 550": [6.2, 0.279, 4.5, 0.27, 8.5], "550 to 600": [5.2, 0.276, 3.4, 0.26, 6.6], "600 to 650": [4.7, 0.289, 2.9, 0.25, 5.1], "650 to 700": [3.6, 0.293, 2.0, 0.25, 5.3], "700 to 750": [2.9, 0.303, 1.5, 0.25, 2.2], "750 to 800": [2.7, 0.258, 1.0, 0.21, 2.0], "800 to 850": [2.2, 0.141, 0.4, 0.13, 1.4], "850 to 900": [1.5, 0.071, 0.1, 0.06, 1.3], "900 to 950": [0.3, 0.042, 0.0, 0.02, 0.4], "950 to 1000": [0.1, 0.013, 0.0, 0.03, 0.1]}}, "dielectric_response": {"method": "Perturbation theory in r²SCAN+rVV10 by our DFT code, on a shifted 2×2×2 mesh, with the ions' part from the harmonic modes at Γ. One soft mode can dominate that part in a cell, so these are medians over every cell.", "known_error": "These weren't themselves checked against measurements. In 356 oxide cells both constants were a median 2% above those of a method in VASP, whose static constant erred by about 25% against measured oxides. That one was 1.6 to 1.8 times too high for five of nine films with much La or Zr, and only 0.4 to 0.6 of the four highest measured constants, those of Nb₂O₅, SrTa₂O₆, LaLuO₃ and a bismuth borate.", "electronic_dielectric_constant": 4.27, "static_dielectric_constant": 18.0, "mean_born_charges_e": {"Ba": 2.93, "Hf": 5.0, "O": -2.43, "Ta": 5.66}}, "run_times": ["r²SCAN+rVV10 relaxation, perturbation theory with a field and Allen–Feldman sums in our DFT code, 6 runs (98 to 101 atoms): 636 to 900 s each on 16 vCPUs (AMD EPYC, Intel Xeon)."]}